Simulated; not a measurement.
{"formula": "Y2OS2", "space_group": "P2_1/c", "property": "point defect", "of": {"defect": "Cr on Y's site", "site": ["Y", "4e", 0.3612, 0.5541, 0.2497]}, "method": {"name": "r²SCAN supercell at one k-point, searched from several starting structures in PBEsol, corrected for its size, and set against HSE06's band edges", "program": "VASP 6.6.1, with our DFT code for the band edges and the permittivity, and pydefect 0.10.1 for the correction", "known_error": "Twenty-nine levels of Ti to Cu, nearly all in tetrahedral semiconductors, were 0.2 eV from measured ones on average, but both in gaps of over 3.5 eV were 0.8 too high; formation energies were 0.5 eV off for Schottky and Frenkel pairs, nearly all in halides, and a like calculation of neutral oxygen vacancies was 0.8 eV off."}, "notes": ["The remaining notes are on the crystal's structure and ground state.", "The gap in r²SCAN is typically 20 to 30% too narrow, by our tests."], "caution": "Some of these results are doubtful; see the notes after them.", "values": {"host_band_gap_eV": 3.58, "stable_charges": [3, 2, 0, -1, -2], "further_charges_may_be_stable": true, "transition_levels": [{"charges": "+3/+2", "above_valence_band_eV": 0.17, "below_conduction_band_eV": 3.41}, {"charges": "+2/0", "above_valence_band_eV": 0.71, "below_conduction_band_eV": 2.87}, {"charges": "0/-1", "above_valence_band_eV": 1.64, "below_conduction_band_eV": 1.94}, {"charges": "-1/-2", "above_valence_band_eV": 3.51, "below_conduction_band_eV": 0.07}], "formation_energy_with_fermi_level_at_valence_band_top_eV": {"+4": 0.46, "+3": 0.21, "+2": 0.38, "+1": 1.17, "0": 1.81, "-1": 3.45, "-2": 6.96}, "formation_energy_with_fermi_level_in_mid_gap_eV": 1.66, "growth_for_these_energies": {"favours_the_defect": "most", "chemical_potentials_from_elements_at_0_K_eV": {"Cr": -0.53, "Y": -3.94}, "in_equilibrium_with": ["the phases into which the crystal would decompose, in its place", "solid Y₂S₃ (structure by analogy)", "solid Cr₂S₃ from the Materials Project"]}, "unpaired_electrons": {"+3": 2, "+2": 3, "0": 3, "-1": 4, "-2": 5}, "capture_of_a_carrier": {"charge_before": 0, "captures": "electron", "zero_phonon_line_eV": 1.94, "relaxation_energy_eV": 0.8, "mean_phonon_energy_meV": 31, "huang_rhys_factor": 25.7, "classical_barrier_to_nonradiative_capture_eV": 0.41, "emission_peak_if_radiative_eV": 1.14, "emission_width_at_300_K_eV": 0.51}}, "structure": {"cell": {"a": 8.282, "b": 6.89, "c": 6.866, "beta": 99.48}, "sites": [["Y", "4e", 0.0757, 0.1444, 0.3217], ["Y", "4e", 0.3612, 0.5541, 0.2497], ["O", "4e", 0.1166, 0.0872, 0.6494], ["S", "4e", 0.1801, 0.6335, 0.5758], ["S", "4e", 0.4241, 0.2234, 0.4694]], "relaxed_in": "r²SCAN", "starting_structure": "a measured one from the Crystallography Open Database"}, "ground_state": {"method": "r²SCAN", "program": "our DFT code", "energy_above_hull_meV_per_atom": 11, "magnetic_order": "none"}, "notes_on_the_results": {"notes": ["Charges from +4 to −3 were calculated, in a supercell of 60 atoms whose images lie 9.7 Å apart. There, at one mean-value k-point, away from Γ, VASP relaxed 52 defect structures with PBEsol, and then, with r²SCAN, the best at each charge that the defect held. A relaxation stops, often at its first step in the second functional, once it is predicted to gain under 4 meV more in the first or 8 meV in the second, and that gain is counted. One that runs out of steps may have up to 50 meV left. The size correction (after Kumagai and Oba) uses a static permittivity of 15.8 to 17.3 by axis. Of two sites it is on the one that is lowest at a charge of +3, by 0.26 eV in PBEsol. Its other charges were started only there, and on another site its levels may differ.", "Aligned by the mean electrostatic potential, HSE06's valence-band top lies 0.43 eV below r²SCAN's, and its conduction-band bottom 0.19 eV above r²SCAN's, whose gap is 2.97 eV with the supercell's settings. Unless it is said below, a deep level stays put while those edges move, so its depth changes by that edge's shift.", "The level (+2/0) takes more than one electron at once, but there the charge +1 lies 0.08 eV higher, so near that a negative U isn't shown.", "At a charge of +3, with two unpaired electrons and 83% of the atoms' spin on one Cr, it has 1 O at 1.89 Å and 6 S at 2.35 to 2.82 Å, where Y had 1 O at 2.25 Å and 6 S at 2.74 to 2.94 Å, and lies 0.4 Å off the site, and one S atom has moved 1.3 Å towards the defect's site, and two S have formed a bond of 2.09 Å. At a charge of +2, with three unpaired electrons and 92% of the atoms' spin on one Cr, it has 1 O at 1.99 Å and 5 S at 2.40 to 2.61 Å, where Y had 1 O at 2.25 Å and 6 S at 2.74 to 2.94 Å (of which 1 S is now 3.28 Å away), and lies 0.5 Å off the site, and one S atom has moved 1.5 Å off its site, and two S have formed a bond of 2.08 Å. At a charge of 0, with three unpaired electrons and 92% of the atoms' spin on one Cr, it has 1 O at 1.97 Å and 4 S at 2.38 to 2.57 Å, where Y had 1 O at 2.25 Å and 6 S at 2.74 to 2.94 Å (of which 2 S are now 3.29 to 3.43 Å away), and lies 0.5 Å off the site. At a charge of −1, with four unpaired electrons and 95% of the atoms' spin on one Cr, it has 1 O at 2.03 Å and 3 S at 2.44 to 2.47 Å, where Y had 1 O at 2.25 Å and 6 S at 2.74 to 2.94 Å (of which 3 S are now 3.21 to 3.56 Å away), and lies 0.7 Å off the site. At a charge of −2, with five unpaired electrons and 88% of the atoms' spin on one Cr, it has 1 O at 2.09 Å and 3 S at 2.50 to 2.59 Å, where Y had 1 O at 2.25 Å and 6 S at 2.74 to 2.94 Å (of which 3 S are now 3.14 to 3.47 Å away), and lies 0.6 Å off the site.", "These energies put the crystal 11 meV per atom above its competing phases of other formulas, which is within the functional's error, so it is taken as level with them, which narrows the chemical potentials' range or fixes them.", "At a charge of 0 the defect can capture an electron from the conduction-band bottom, which frees 1.94 eV. The atoms then move, by 4.7 amu^½ Å in mass-weighted distance, and give 0.80 eV to phonons, so the emission peaks at 1.14 eV. Of that relaxation, 0.21 eV is the correction for the cell's size, mostly for the ions' polarisation beyond it. The motion and its forces are only those within the cell. By the forces that set off that motion, the phonons' mean energy is 31 meV, and so the Huang–Rhys factor is 26. That makes the band 0.37 eV wide at half its height in the cold, and 0.51 eV at 300 K. The two states' parabolas cross 0.41 eV up, which is the classical barrier to capture without light. Any error in HSE06's gap passes into these energies. Stiff modes rule the phonons' mean energy, so the Huang–Rhys factor is a lower bound. This isn't the light of a transition within Cr's own d or f shells, which wasn't calculated. In our tests in GaN, this method's emission peaks were 0.15 to 0.9 eV too low.", "At a charge of +3 and −1 at least one starting structure didn't settle, or rearranged the whole cell, and is left out. Where Cr has a partly filled d or f shell, its levels are less sure, since r²SCAN misplaces such a shell. That near the valence-band top, and at so high a charge, (+3/+2) may not lie in the gap at all, given the error of the correction for the cell's size. That near the conduction-band bottom, and at so high a charge, (−1/−2) may not lie in the gap at all, given the error of the correction for the cell's size.", "With the Fermi level at the valence-band top, the formation energy is 12.29 eV at a charge of −3. By these runs that charge is never stable, and in a larger cell the defect may not keep it.", "O₂ is taken as no richer than at 1000 K and 1 bar, and all else is at 0 K. With the Fermi level less than 0.13 eV below the conduction-band bottom its energy is below zero, so it would form until it had pushed the Fermi level back.", "At a charge of +4, where it isn't stable, the last carriers may be the band's own, which only so small a cell holds near the defect. The size correction reaches 1.6 eV, so the energy at a charge of +4 is less sure. The level (+3/+2) lies inside r²SCAN's own valence band, and would leave the gap if it moved with that edge to HSE06's. The level (−1/−2) lies inside r²SCAN's own conduction band, and would leave the gap if it moved with that edge to HSE06's. Only the nearest neighbours are listed, so longer bonds may be left out. HSE06 often makes so wide a gap too narrow, by a few tenths of an eV or, in the widest, by over 2 eV, so levels may lie further from one edge or both than is given, and one just inside the true gap may be missed. The edges' error also passes into the formation energies of charged states, and of those with a shallow or localised carrier."]}, "run_times": {"this_property": ["Our DFT code, r²SCAN single point (20 atoms, 24 k-points): 11 s on 4 vCPUs (AMD EPYC).", "Our DFT code, HSE06 single point with band energies (20 atoms, 24 k-points, bands at 1 k-point): 1.8 min on 16 vCPUs (AMD EPYC).", "Our DFT code, r²SCAN single point with band energies (20 atoms, 54 k-points, bands at 4 k-points): 18 s on 4 vCPUs (AMD EPYC).", "Our DFT code, r²SCAN DFPT Γ-point phonons, permittivity and Born charges with their ground state (20 atoms, 24 k-points, further k-points of its own for the field's response): 55 s on 16 vCPUs (AMD EPYC).", "pydefect, finite-size charge corrections, 57 runs: 2 to 4 s each on 4 vCPUs, summing to 2.5 min.", "Its runs, timed or not, include those on the perfect crystal, and any on an element, but not those behind its hull of competing phases."]}}